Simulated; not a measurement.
{"formula": "InTaO4", "space_group": "P2/c", "property": "point defect", "of": {"defect": "interstitial In"}, "method": {"name": "HSE06 supercell at one k-point, with the atoms held where r²SCAN left them after a search in PBEsol, and corrected for its size", "program": "VASP 6.6.1, with our DFT code for the band gap and the permittivities, and pydefect 0.10.1 for the correction", "known_error": "This sort of defect wasn't checked systematically, but donors' levels deeper than 0.1 eV were 0.3 eV from measured ones on average, and anion vacancies' 0.5 eV."}, "notes": ["Charges from +3 to +1 were calculated, in a supercell of 96 atoms whose images lie 11.3 Å apart. There, at one mean-value k-point, away from Γ, VASP relaxed six defect structures with PBEsol, and then, with r²SCAN, the best at each charge that the defect held. A relaxation stops, often at its first step in the second functional, once it is predicted to gain under 4 meV more in the first or 8 meV in the second, and that gain is counted. One that runs out of steps may have up to 50 meV left. The size correction (after Kumagai and Oba) uses a static permittivity of 15 to 21 by axis.", "VASP then ran HSE06 on three of the defect's structures and on the perfect cell, with the atoms held. Those are the states that were stable in r²SCAN or might become so, and the hybrid hasn't tested any other charge. The valence-band top is the perfect cell's highest level, moved by r²SCAN's step from its k-point to the true top, and the gap of 5.3 eV is HSE06's by our DFT code. These values leave out spin–orbit coupling, which hardly changes the ground state's gap.", "Only its likeliest places were calculated, so a lower one may have been missed. Only the nearest neighbours are listed, so longer bonds may be left out.", "In such a compound of Ta, HSE06's gap may be too wide as well as too narrow, and the levels' depths err with it.", "The remaining notes are on the crystal's structure and ground state.", "In a wide-gap oxide of Ti, V, Nb, Ta, Mo or W, the gap in r²SCAN is typically 0 to 15% below the measured edge of absorption, by our tests."], "caution": "Some of these results are doubtful; see the notes after them.", "structure": {"cell": {"a": 4.842, "b": 5.799, "c": 5.168, "beta": 91.31}, "sites": [["In", "2e", 0, 0.1771, 0.25], ["Ta", "2f", 0.5, 0.6732, 0.25], ["O", "4g", 0.2404, 0.1202, 0.5993], ["O", "4g", 0.2856, 0.397, 0.0633]], "relaxed_in": "r²SCAN", "starting_structure": "a measured one from the Crystallography Open Database"}, "values": {"host_band_gap_eV": 5.3, "stable_charges": null, "transition_levels": [{"charges": "+3/+1", "above_valence_band_eV": 3.83, "below_conduction_band_eV": 1.47}, {"charges": "+1/0", "above_valence_band_eV": null, "below_conduction_band_eV": null}]}, "ground_state": {"method": "r²SCAN", "program": "our DFT code", "energy_above_hull_meV_per_atom": 0, "magnetic_order": "none"}, "notes_on_the_results": {"notes": ["The study in r²SCAN has these doubts. No charge more negative than +1 was calculated. The defect may rearrange again to take more carriers, so which of those are stable isn't known. The hybrid ran only on its structures, so a level beside a charge of 0 isn't settled here either.", "As the Fermi level rises through the gap, the defect's charge seems to go from +3 to +1, then 0. (+3/+1) lies 3.83 eV above the valence-band top and 1.47 eV below the conduction-band bottom. It takes more than one electron at once (negative U), and there the charge +2 lies 0.33 eV higher. (+1/0) isn't settled: at a charge of 0, its electron might trap itself in so polar a crystal, and no distortion that would trap it was calculated. It isn't known whether the defect can turn negative.", "Counting from the valence-band top, the study from r²SCAN's energies, in the same gap, has (+3/+1) at 3.84 eV; (+1/0) not settled. Not all of that study's levels are settled.", "At a charge of +3, it has 6 O at 2.07 to 2.15 Å. At a charge of +1, it has 6 O at 2.15 to 2.36 Å and 1 In at 2.54 Å."]}, "run_times": {"this_property": ["Our DFT code, r²SCAN single point (12 atoms, 72 k-points): 6 s on 4 vCPUs (AMD EPYC 9R45).", "Our DFT code, HSE06 single point with band energies (12 atoms, 36 k-points, bands at 8 k-points): 49 s on 16 vCPUs (AMD EPYC).", "Our DFT code, r²SCAN single point with band energies (12 atoms, 128 k-points, bands at 4 k-points): 11 s on 4 vCPUs (AMD EPYC).", "Our DFT code, r²SCAN DFPT Γ-point phonons, permittivity and Born charges with their ground state (12 atoms, 72 k-points, further k-points of its own for the field's response): 18 s on 16 vCPUs (AMD EPYC).", "pydefect, finite-size charge corrections, 12 runs: 2 to 4 s each on 4 vCPUs (AMD EPYC), summing to 30 s.", "Its runs, timed or not, include those on the perfect crystal, and the semilocal search for the defect's structures."]}}